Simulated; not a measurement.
{"property": "core-level binding energies and their shifts (XPS)", "surface": "bare cubic TaN(100), distorted", "species": "Sn(NMe2)4 (tetrakis(dimethylamido)tin), after a reaction on the surface. It is split into C6H18N3Sn (bonded to the surface's Ta) and C2H6N (bonded to the surface's Ta). Within the adsorbate 1 Sn–N bond opened.", "structure_from": "r²SCAN+rVV10 in our DFT code relaxed it, after a search with a learned potential. That search was for the whole adsorbate and met this product on the way, so other products may lie lower, and the barrier to it wasn't calculated. In that functional it lies at -6.21 eV from the clean slab and the free adsorbate.", "series": ["Core levels of the products of the adsorption of the compounds M(NMe2)4 on bare cubic TaN(100), distorted, changing the central atom M"], "slab": "The slab was cut from the bulk crystal, with 3 atomic layers. The lowest is held at the bulk's places. The best arrangements from annealing with the learned potential PET-MAD-S were at most 0.01 eV lower in DFT. Here its cell has 48 Ta, 52 N, Sn, 8 C and 24 H in all, on 1.54 nm², which makes 0.65 of the added species per nm². Real cubic TaN has vacancies. This perfect, thin slab distorts, which lifts one top N in four and lowers the energy by about 0.17 eV for each top Ta. That pattern is this cell's, not a measured one, and an adsorbate can change it. The clean face is metastable, as a rearranged form of a slab of 64 atoms lies about 0.9 eV lower in r²SCAN+rVV10.", "definition": "A binding energy is the energy that takes one electron out of that atom's core shell, with the other electrons relaxed and the nuclei held, as in the main line of an X-ray photoelectron spectrum (XPS). It counts from the Fermi level. For a shift from a gas, the clean face's work function is added. A shift is this line less the other, so that a positive one is a higher binding energy. Its initial-state part is the change in the depth of the shell's Kohn–Sham level without a hole, and its final-state part is the rest, which is negative where the hole is better screened. Satellites, multiplets and vibrations are left out.", "method": "Plane-wave PAW DFT in VASP 6.6.1, in r²SCAN, RPBE and PBEsol, all on that one structure, with a cutoff of 450 eV, real-space projectors, Gaussian smearing of 0.15 eV, a Γ-centred 3×3 mesh, and the Coulomb kernel cut off across the vacuum. The PAW files are Ta_pv, N_GW, Sn_d, C and H. Each energy is the difference of two self-consistent total energies, with and without the hole (ΔSCF). The hole is spherical and has no spin, and the rest of the core is frozen. The runs have no spin. The electron goes to the Fermi level. Our own classical correction, for a charge and its mirror image with the calculated dipole, takes out the repulsion of the hole's periodic images. Charges are Bader's, from critic2, and count the hole's own. They're only a rough guide to a shift, since a hole makes its atom's basin swell, and the border between two atoms of one element moves easily. So a species' gain of Bader electrons overstates what the hole draws from the slab, most of all where its atom is bonded to the surface. A bond here is a distance within about 0.4 Å of the sum of two covalent radii.", "scale": "The calculation gives only differences, so each functional is made to match one measured line of each element, which no shift depends on: Sn 3d5/2 at 484.9 eV from the Fermi level in white tin (as given by the X-Ray Data Booklet); N 1s at 405.52 eV in NH3 gas (as given by Jana and Herbert, 2023); C 1s at 290.84 eV in CH4 gas (as given by Wang and Chong, 2025); Ta 4f7/2 at 21.6 eV from the Fermi level in tantalum (as given by the X-Ray Data Booklet).", "known_errors": "Our lab check was on faces of metals, clean and with atoms or small molecules. r²SCAN missed 19 measured shifts of the substrate's own top atoms by 0.07 eV on average, or 20% of their mean size (RPBE by 0.06 eV and PBEsol by 0.06 eV), and by 0.1 at most, and had the right sign in 15 of the 15 of 0.2 eV or more. It missed 34 binding energies by 0.20 eV on average, or 0.05% (RPBE by 0.26 eV and PBEsol by 0.27 eV), and by 0.7 at most. In a change of those from one species or surface to another it missed by 0.29 eV, or 23% of the changes' mean size. That met our own marks. It had no case like this one, with such a species on this sort of substrate, so these values' errors may be larger. The scale of Sn and Ta is set in a metallic crystal, and carries over to other materials less well. On such scales r²SCAN's binding energies of gases were off from measurements by -0.1 to +0.1 eV for Sn, -1.2 to -0.3 eV for Ti, -1.1 to -0.3 eV for Cr, +0.3 to +0.4 eV for Fe and +0.2 to +0.9 eV for Co (at most 0.3%), and no other element was tested. A distance between such a line and another element's has that error too, and shifts between like compounds should be surer. On the molecules by which we chose the PAW files, r²SCAN's shifts differed on average from those of all-electron PySCF, whose whole core relaxes, by 0.03 eV for Sn (1%; 5 molecules; 0.17 eV in the final-state part alone), 0.04 eV for N (1%; 8 molecules; 0.02 eV in the final-state part alone), 0.05 eV for C (1%; 10 molecules; 0.03 eV in the final-state part alone) and 0.19 eV for Ta (6%; 3 molecules; 0.07 eV in the final-state part alone). In tests on Al, Cu or Ru, a line moved by 0.02 eV on average and 0.07 at most with the holes twice as far apart, at the same coverage (6 holes, in PBEsol); by 0.01 eV on average and 0.02 at most with a finer k-mesh (6 holes, in PBEsol); by 0.04 eV on average and 0.14 at most with a cutoff of 600 eV and exact projectors (6 holes, in r²SCAN). At the top of a tall species the holes' distance moved one by 0.11 eV. No thicker slab of a metal was tested. No shift of a surface species from a free molecule was checked against measurements, and such a one also has the error of the face's vacuum level. The lines are for this coverage, and include the field of the species in the other cells. In three PBEsol tests outside metals, a quarter of the coverage moved a line by 0.14 to 0.37 eV, or 14 to 27% of the species' change to the vacuum level. A line also depends on its structure: bonds 0.02 Å shorter moved one molecule's Hf 4f by 0.22 eV.", "substrate": {"about": "Its own lines are of a hole in a supercell of 128 atoms of the bulk crystal, at the slab's calculated lattice. The scales' crystals have lattices of their own, so even a pure metal's line can differ a little from the one that sets its scale.", "doubt": "Ta's levels in the clean slab's middle lie 0.8 eV higher than the bulk's, from the Fermi level in r²SCAN. So the slab is probably too thin, or too distorted, and its lines and shifts may be off by as much.", "binding_energy_eV": {"Ta 4f7/2": {"r²SCAN": 24.02, "RPBE": 23.92, "PBEsol": 23.89}, "N 1s": {"r²SCAN": 398.42, "RPBE": 398.45, "PBEsol": 398.64}}, "clean_face's_work_function_eV": {"r²SCAN": 3.28, "RPBE": 3.18, "PBEsol": 3.49}, "work_function_with_the_species_in_r²SCAN_eV": 2.83}, "lines": [{"line": "Sn 3d5/2", "atom": "Sn1", "which_is": "Sn in C6H18N3Sn, bonded to 3 N, and to Ta of the surface", "atoms_like_it_with_itself": 1, "bond_lengths_ang": {"N": [2.05, 2.28, 2.28], "surface Ta": [2.82]}, "height_over_the_clean_face's_outermost_heavy_atom_ang": 1.9, "binding_energy_eV": {"r²SCAN": 486.57, "RPBE": 486.42, "PBEsol": 486.3}, "shifts": [{"from": "free Sn(NMe2)4's Sn bonded to 4 N", "eV": {"r²SCAN": -1.63, "RPBE": -1.72, "PBEsol": -1.54}, "initial-state_part_in_r²SCAN_eV": 0.52, "final-state_part_in_r²SCAN_eV": -2.15}], "in_r²SCAN": {"bader_charge_without_and_with_the_hole_e": [1.22, 1.31], "species'_gain_of_bader_electrons_with_the_hole": 0.77, "correction_for_the_hole's_images_already_included_eV": -0.01}}, {"line": "N 1s", "atom": "N2", "which_is": "N in C2H6N, bonded to 2 C, and to Ta of the surface", "atoms_like_it_with_itself": 1, "bond_lengths_ang": {"C": [1.45, 1.45], "surface Ta": [2.03]}, "height_over_the_clean_face's_outermost_heavy_atom_ang": 1.6, "binding_energy_eV": {"r²SCAN": 398.27, "RPBE": 398.25, "PBEsol": 398.34}, "shifts": [{"from": "the substrate's own line", "eV": {"r²SCAN": -0.15, "RPBE": -0.2, "PBEsol": -0.29}, "initial-state_part_in_r²SCAN_eV": -1.15, "final-state_part_in_r²SCAN_eV": 1.0}, {"from": "free Sn(NMe2)4's N bonded to 2 C and Sn", "eV": {"r²SCAN": -1.83, "RPBE": -1.89, "PBEsol": -1.72}, "initial-state_part_in_r²SCAN_eV": 0.3, "final-state_part_in_r²SCAN_eV": -2.13}], "in_r²SCAN": {"bader_charge_without_and_with_the_hole_e": [-1.26, -1.19], "species'_gain_of_bader_electrons_with_the_hole": 0.54, "correction_for_the_hole's_images_already_included_eV": -0.01}}, {"line": "C 1s", "atom": "C3", "which_is": "C in C6H18N3Sn, bonded to 3 H and N", "atoms_like_it_with_itself": 6, "bond_lengths_ang": {"H": [1.09, 1.1, 1.1], "N": [1.48]}, "height_over_the_clean_face's_outermost_heavy_atom_ang": 2.3, "binding_energy_eV": {"r²SCAN": 286.24, "RPBE": 286.16, "PBEsol": 286.04}, "shifts": [{"from": "free Sn(NMe2)4's C bonded to 3 H and N", "eV": {"r²SCAN": -1.45, "RPBE": -1.54, "PBEsol": -1.41}, "initial-state_part_in_r²SCAN_eV": 0.55, "final-state_part_in_r²SCAN_eV": -2.0}], "in_r²SCAN": {"bader_charge_without_and_with_the_hole_e": [0.3, -0.82], "species'_gain_of_bader_electrons_with_the_hole": 0.47, "range_of_the_like_atoms'_initial-state_shifts_from_this_one_eV": [-0.08, 0.21], "correction_for_the_hole's_images_already_included_eV": -0.03}}, {"line": "N 1s", "atom": "N4", "which_is": "N in C6H18N3Sn, bonded to 2 C and Sn, and to Ta of the surface", "atoms_like_it_with_itself": 2, "bond_lengths_ang": {"C": [1.47, 1.47], "Sn": [2.28], "surface Ta": [2.28]}, "height_over_the_clean_face's_outermost_heavy_atom_ang": 1.7, "binding_energy_eV": {"r²SCAN": 399.21, "RPBE": 399.18, "PBEsol": 399.25}, "shifts": [{"from": "the substrate's own line", "eV": {"r²SCAN": 0.79, "RPBE": 0.73, "PBEsol": 0.61}, "initial-state_part_in_r²SCAN_eV": -0.31, "final-state_part_in_r²SCAN_eV": 1.1}, {"from": "free Sn(NMe2)4's N bonded to 2 C and Sn", "eV": {"r²SCAN": -0.89, "RPBE": -0.96, "PBEsol": -0.81}, "initial-state_part_in_r²SCAN_eV": 1.13, "final-state_part_in_r²SCAN_eV": -2.02}], "in_r²SCAN": {"bader_charge_without_and_with_the_hole_e": [-1.25, -1.2], "species'_gain_of_bader_electrons_with_the_hole": 0.53, "range_of_the_like_atoms'_initial-state_shifts_from_this_one_eV": [0.0, 0.14], "correction_for_the_hole's_images_already_included_eV": -0.02}}, {"line": "N 1s", "atom": "N5", "which_is": "N in C6H18N3Sn, bonded to 2 C and Sn", "atoms_like_it_with_itself": 1, "bond_lengths_ang": {"C": [1.44, 1.45], "Sn": [2.05]}, "height_over_the_clean_face's_outermost_heavy_atom_ang": 4.0, "doubt": "With a hole in every cell the work function is under 2 eV, so the species probably draws too many electrons. In one such test, putting the holes twice as far apart cut those by 30%, and the line by 0.11 eV.", "binding_energy_eV": {"r²SCAN": 398.84, "RPBE": 398.79, "PBEsol": 398.87}, "shifts": [{"from": "the substrate's own line", "eV": {"r²SCAN": 0.41, "RPBE": 0.34, "PBEsol": 0.23}, "initial-state_part_in_r²SCAN_eV": -1.18, "final-state_part_in_r²SCAN_eV": 1.59}, {"from": "free Sn(NMe2)4's N bonded to 2 C and Sn", "eV": {"r²SCAN": -1.26, "RPBE": -1.35, "PBEsol": -1.19}, "initial-state_part_in_r²SCAN_eV": 0.26, "final-state_part_in_r²SCAN_eV": -1.52}], "in_r²SCAN": {"bader_charge_without_and_with_the_hole_e": [-1.29, -1.19], "species'_gain_of_bader_electrons_with_the_hole": 0.59, "correction_for_the_hole's_images_already_included_eV": -0.11}}, {"line": "C 1s", "atom": "C6", "which_is": "C in C2H6N, bonded to 3 H and N", "atoms_like_it_with_itself": 2, "bond_lengths_ang": {"H": [1.09, 1.1, 1.1], "N": [1.45]}, "height_over_the_clean_face's_outermost_heavy_atom_ang": 2.4, "binding_energy_eV": {"r²SCAN": 286.0, "RPBE": 285.93, "PBEsol": 285.83}, "shifts": [{"from": "free Sn(NMe2)4's C bonded to 3 H and N", "eV": {"r²SCAN": -1.69, "RPBE": -1.77, "PBEsol": -1.62}, "initial-state_part_in_r²SCAN_eV": 0.32, "final-state_part_in_r²SCAN_eV": -2.01}], "in_r²SCAN": {"bader_charge_without_and_with_the_hole_e": [0.37, -0.75], "species'_gain_of_bader_electrons_with_the_hole": 0.48, "range_of_the_like_atoms'_initial-state_shifts_from_this_one_eV": [0.0, 0.13], "correction_for_the_hole's_images_already_included_eV": -0.03}}, {"line": "Ta 4f7/2", "atom": "Ta7", "which_is": "surface Ta bonded to 5 N, and to N of the species", "atoms_like_it_with_itself": 3, "bond_lengths_ang": {"N": [2.16, 2.21, 2.23, 2.23, 2.24], "species N": [2.31]}, "height_over_the_clean_face's_outermost_heavy_atom_ang": -0.6, "binding_energy_eV": {"r²SCAN": 24.02, "RPBE": 23.86, "PBEsol": 23.82}, "shifts": [{"from": "the substrate's own line", "eV": {"r²SCAN": 0.0, "RPBE": -0.05, "PBEsol": -0.07}, "initial-state_part_in_r²SCAN_eV": -0.06, "final-state_part_in_r²SCAN_eV": 0.06}], "in_r²SCAN": {"bader_charge_without_and_with_the_hole_e": [2.02, 1.51], "range_of_the_like_atoms'_initial-state_shifts_from_this_one_eV": [-0.02, 0.17], "correction_for_the_hole's_images_already_included_eV": 0.0}}, {"line": "Ta 4f7/2", "atom": "Ta8", "which_is": "surface Ta bonded to 5 N, and to Sn of the species", "atoms_like_it_with_itself": 1, "bond_lengths_ang": {"N": [2.17, 2.17, 2.2, 2.21, 2.38], "species Sn": [2.82]}, "height_over_the_clean_face's_outermost_heavy_atom_ang": -0.7, "binding_energy_eV": {"r²SCAN": 23.78, "RPBE": 23.64, "PBEsol": 23.61}, "shifts": [{"from": "the substrate's own line", "eV": {"r²SCAN": -0.24, "RPBE": -0.28, "PBEsol": -0.28}, "initial-state_part_in_r²SCAN_eV": -0.37, "final-state_part_in_r²SCAN_eV": 0.13}], "in_r²SCAN": {"bader_charge_without_and_with_the_hole_e": [1.74, 1.23], "correction_for_the_hole's_images_already_included_eV": 0.0}}], "agreement_of_the_functionals": {"shifts_whose_sign_they_agree_on": 10, "shifts_whose_sign_they_disagree_on": 0, "other_shifts_within_0.1_eV_of_zero_in_one_or_more": 1, "their_mean_span": "0.14 eV, or 15% of the shifts' mean size"}, "clean_face's_top_atoms'_binding_energies_in_r²SCAN_eV": ["N bonded to 5 Ta, 0.0 Å deep: 397.65", "Ta bonded to 5 N, 0.7 Å deep: 23.85", "N bonded to 5 Ta, 0.6 Å deep: 397.33"], "structure": {"about": "In Å, with z along the outward normal. The atoms with lines are numbered, and the rest of the species and the slab's nearest atoms follow.", "cell_ang": [[12.409, 0.0, 0.0], [0.0, 12.409, 0.0], [0.0, 0.0, 21.0]], "atoms": ["Sn1 0.00 0.00 0.00", "N2 3.98 0.64 -0.34", "C3 1.87 -2.25 0.40", "N4 -2.23 0.44 -0.24", "N5 0.11 0.13 2.05", "C6 3.73 1.84 0.44", "Ta7 0.69 -2.45 -2.54", "Ta8 0.71 0.80 -2.61", "C 0.58 1.39 2.59", "C -0.56 -0.66 3.05", "H 1.35 1.23 3.36", "H -0.23 1.97 3.05", "H 1.03 2.01 1.81", "H -0.97 -1.58 2.63", "H -1.39 -0.12 3.53", "H 0.14 -0.95 3.85", "N 0.55 -2.20 -0.25", "C -0.29 -3.20 0.41", "H 2.52 -1.47 -0.01", "H 2.34 -3.23 0.25", "H 1.79 -2.07 1.48", "H -0.28 -3.08 1.50", "H -1.32 -3.16 0.05", "H 0.08 -4.22 0.19", "C 4.80 -0.26 0.45", "H 2.93 2.44 -0.01", "H 3.43 1.58 1.46", "H 4.63 2.47 0.51", "H 4.99 -1.20 -0.08", "H 4.32 -0.48 1.41", "H 5.78 0.20 0.68", "C -3.05 -0.57 0.44", "C -2.39 1.70 0.52", "H -2.90 -1.56 -0.01", "H -4.12 -0.35 0.34", "H -2.80 -0.63 1.50", "H -1.74 2.48 0.10", "H -2.12 1.55 1.57", "H -3.43 2.05 0.47", "Ta 3.75 0.62 -2.36", "N 2.13 -0.83 -2.41", "N 2.26 2.28 -2.32", "N 0.71 0.48 -4.79", "N -0.89 2.31 -2.44", "N 2.26 -3.98 -2.26", "N -0.89 -4.01 -2.45", "N -0.94 -0.92 -2.51", "N 0.64 -2.21 -4.76", "Ta -2.53 0.68 -2.49", "N 5.36 -0.90 -2.51", "N -3.97 2.26 -2.10", "N -4.06 -0.89 -2.33", "Ta 2.06 2.24 -4.60", "Ta -2.60 -2.53 -2.63", "Ta -0.72 2.17 -4.65", "Ta 2.06 -3.95 -4.60", "Ta -0.68 -3.94 -4.65", "Ta 3.67 -2.34 -2.66", "N 5.32 2.27 -2.49", "Ta 3.63 3.93 -2.60", "Ta 2.37 -0.88 -4.64", "Ta 0.78 3.91 -2.61", "Ta -2.52 3.77 -2.63"]}, "run_times": ["the ground state of a slab in VASP, in PBEsol and then RPBE and then r²SCAN (133 atoms): 2,931 s on 16 vCPUs (AMD EPYC).", "a core hole of a slab in VASP, in PBEsol and then RPBE and then r²SCAN, 8 runs (133 atoms): 2,266 to 9,460 s each on 16 vCPUs (AMD EPYC, Intel Xeon)."]}